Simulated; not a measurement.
{"formula": "Sr2MgSb2", "space_group": "Cmc2_1", "property": "point defect", "of": {"defect": "O on Sb's site", "site": ["Sb", "4a", 0, 0.1713, 0.7423]}, "method": {"name": "HSE06 supercell at one k-point, with the atoms held where r²SCAN+rVV10 left them after a search in PBEsol, and corrected for its size", "program": "VASP 6.6.1, with our DFT code for the band gap and the permittivities, and pydefect 0.10.1 for the correction"}, "notes": ["Charges from +1 to −3 were calculated, in a supercell of 50 atoms whose images lie 12.2 Å apart. There, at one mean-value k-point, away from Γ, VASP relaxed 21 defect structures with PBEsol, and then, with r²SCAN+rVV10, the best at each charge that the defect held. A relaxation stops, often at its first step in the second functional, once it is predicted to gain under 4 meV more in the first or 8 meV in the second, and that gain is counted. One that runs out of steps may have up to 50 meV left. The size correction (after Kumagai and Oba) uses a static permittivity of 13.9 to 14.4 by axis. Of two sites it is on the one that is lowest at a charge of +1, by 0.61 eV in PBEsol. Its other charges were started only there, and on another site its levels may differ.", "The remaining notes are on the crystal's structure and ground state.", "Without spin–orbit coupling, a narrow gap in r²SCAN+rVV10 of a compound of Sb, Te, Hg or Tl can be too wide as well as too narrow.", "With spin–orbit coupling a gap in r²SCAN+rVV10 is usually too narrow, so it needn't be nearer the real one than the gap without."], "caution": "Some of these results are doubtful; see the notes after them.", "structure": {"cell": {"a": 4.766, "b": 17.834, "c": 7.938}, "sites": [["Sr", "4a", 0, 0.0293, 0], ["Sr", "4a", 0, 0.2027, 0.3264], ["Mg", "4a", 0, 0.4051, 0.1545], ["Sb", "4a", 0, 0.1713, 0.7423], ["Sb", "4a", 0, 0.4364, 0.7891]], "relaxed_in": "r²SCAN+rVV10", "starting_structure": "a calculated one, made by putting other elements into a structure from the Materials Project or the Crystallography Open Database and relaxing it with the learned potential PET-OMat"}, "values": {"host_band_gap_eV": 1.36, "stable_charges": [1, 0, -1], "transition_levels": [{"charges": "+1/0", "above_valence_band_eV": 1.09, "below_conduction_band_eV": 0.27}, {"charges": "0/-1", "above_valence_band_eV": 1.31, "below_conduction_band_eV": 0.06}]}, "ground_state": {"method": "r²SCAN+rVV10", "program": "our DFT code", "energy_above_hull_meV_per_atom": 0, "magnetic_order": "none"}, "notes_on_the_results": {"notes": ["VASP then ran HSE06 on four of the defect's structures and on the perfect cell, with the atoms held. Those are the states that were stable in r²SCAN or might become so, and the hybrid hasn't tested any other charge. The valence-band top is the perfect cell's highest level, moved by r²SCAN's step from its k-point to the true top, and the gap of 1.4 eV is HSE06's by our DFT code. These values leave out spin–orbit coupling, which narrows the ground state's gap by 0.16 eV.", "As the Fermi level rises through the gap, the defect's charge goes from +1 to 0, then −1. (+1/0) lies 1.09 eV above the valence-band top and 0.27 eV below the conduction-band bottom. (0/−1) lies 1.31 eV above the valence-band top and 0.06 eV below the conduction-band bottom.", "Counting from the valence-band top, the study from r²SCAN+rVV10's energies, in the same gap, has (+1/0) at 0.98 eV; (0/−1) at 1.29 eV.", "At a charge of +1, it has 2 Mg at 2.05 Å and 3 Sr at 2.62 to 2.92 Å, where Sb had 2 Mg at 2.83 Å and 4 Sr at 3.26 to 3.35 Å (of which 2 Sr are now 4.60 Å away), and lies 1.3 Å off the site. At a charge of 0, with one unpaired electron and 45% of the atoms' spin on one O and two Sr, it has 2 Mg at 2.02 to 2.05 Å and 3 Sr at 2.56 to 2.95 Å, where Sb had 2 Mg at 2.83 Å and 4 Sr at 3.26 to 3.35 Å (of which 2 Sr are now 4.63 to 4.70 Å away), and lies 1.6 Å off the site. At a charge of −1, it has 4 Sr at 2.38 to 2.45 Å, where Sb had 2 Mg at 2.83 Å and 4 Sr at 3.26 to 3.35 Å (of which 1 Sr is now 5.89 Å away and 2 Mg are now 4.17 to 4.24 Å away), and lies 2.2 Å off the site, and 3 Sr atoms have moved 0.7 to 0.9 Å off their sites.", "At a charge of −1 it has moved so far that it is really an interstitial beside a vacancy. Only the nearest neighbours are listed, so longer bonds may be left out.", "The charge 0 is stable by only 0.11 eV, which is within this method's error, so it may not be stable at all. The level (0/−1) lies so near the conduction-band bottom that the charge −1 may not be stable."], "on_the_method": {"known_error": "Twenty donors' levels were 0.13 eV from measured ones on average, but the eight deeper than 0.1 eV were 0.3 off and the worst 1.2."}}, "run_times": {"this_property": ["Our DFT code, r²SCAN single point, 2 runs (10 atoms): 13 s (36 k-points) and 25 s (144 k-points) on 4 vCPUs (AMD EPYC).", "Our DFT code, r²SCAN single point with band energies, 3 runs (10 atoms, 36 k-points): from 17 s (bands at 11 k-points) to 43 s (bands at 62 k-points) on 4 vCPUs (AMD EPYC), summing to 80 s.", "Our DFT code, HSE06 single point with band energies (10 atoms, 48 k-points, bands at 2 k-points): 97 s on 16 vCPUs (Intel Xeon).", "Our DFT code, r²SCAN single point with band energies (10 atoms, 72 k-points, bands at 4 k-points): 14 s on 4 vCPUs (Intel Xeon).", "Our DFT code, r²SCAN DFPT Γ-point phonons, permittivity and Born charges with their ground state (10 atoms, 80 k-points, 270-point k-mesh for the density and further k-points of its own for the field's response): 3.3 min on 16 vCPUs (Intel Xeon).", "pydefect, finite-size charge corrections, 25 runs: 2 to 4 s each on 4 vCPUs (Intel Xeon), summing to 75 s.", "Its runs, timed or not, include those on the perfect crystal, and the semilocal search for the defect's structures."]}}